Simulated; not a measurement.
{"formula": "WRu3", "space_group": "Pmmn", "property": "surface energy and work function", "of": {"face": "(1 0 0)", "termination": "WRu3, with WRu3 at 2.17 Å beneath it as cut"}, "method": {"name": "r²SCAN on a slab", "program": "dft", "known_error": "In our r²SCAN tests, work functions were 0.2 eV too low on average and up to 0.7 (37 faces of 16 crystals), and five elements' mean surface energies within 21% of measurement; compounds' are untested."}, "notes": ["The surface stress is rough: in our test on one face of a metal, it went from 0.8 to 1.9 N/m with the mesh and the thickness.", "The slab is bare and stoichiometric. A learned potential (PET-OMat) chose its cut and starting positions, from which r²SCAN relaxed it. A reconstruction may have been missed, and no other thickness was tried.", "The values leave out spin–orbit coupling."], "caution": "The crystal's structure or ground state is in some doubt; see the notes after the results.", "structure": {"origin_choice": 2, "cell": {"a": 4.334, "b": 5.476, "c": 4.739}, "sites": [["W", "2a", 0.25, 0.25, 0.1626], ["Ru", "2b", 0.25, 0.75, 0.1683], ["Ru", "4e", 0.25, 0.0001, 0.6669]], "relaxed_in": "r²SCAN", "starting_structure": "a calculated one from the Alexandria database", "slab": {"atoms": 24, "thickness_A": 13.0, "surface_cell": {"a": 4.74, "b": 5.48, "gamma": 90.0}}}, "values": {"surface_energy_J_per_m2": 2.58, "work_function_eV": 4.65, "tensile_surface_stress_averaged_over_directions_N_per_m": 3.1, "outer_atoms_move_out_from_slab_middle_A": {"W": -0.14, "Ru": -0.06}}, "ground_state": {"method": "r²SCAN", "program": "dft", "energy_above_hull_meV_per_atom": 16, "magnetic_order": "none"}, "notes_on_the_results": {"notes": ["The cut breaks 23.1 Ru–Ru (2.68 Å) and 23.1 W–Ru (2.68 to 2.69 Å) bonds per nm², for the two new faces together.", "The remaining notes are on the crystal's structure and ground state.", "The crystal lies 16 meV per atom above another structure of this formula, one from the Materials Project in space group P6_3/mmc."]}, "run_times": {"this_property": ["The learned potential PET-OMat, first guess at the structure, which DFT may not use (8 atoms): 6 s on 4 vCPUs (AMD EPYC).", "The learned potential PET-OMat, screening and relaxations of candidate slabs, 3 runs (at most 112 atoms): from 26 s (1 face) to 1.7 min (12 faces) on 16 vCPUs, summing to 2.7 min.", "r²SCAN relaxation in a fixed cell, 4 runs (cell with vacuum): from 37 s (24 atoms, 63 k-points, 5 steps) to 1.8 min (48 atoms, 36 k-points, 7 steps) on 16 vCPUs (Intel Xeon), summing to 3.8 min.", "r²SCAN single point, 8 runs: from 11 s (8 atoms, 1,800 k-points) to 86 s (24 atoms, 156 k-points, cell with vacuum) on 16 vCPUs (Intel Xeon), summing to 4.6 min.", "Together these used 3.0 vCPU-hours.", "These runs were for 4 cuts of its faces together."]}}